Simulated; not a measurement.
{"formula": "Mn3Si", "space_group": "Fm-3m", "property": "relaxed structure and ground state", "method": {"name": "BEEF-vdW", "program": "VASP 6.6.1", "in_general": "The crystal is relaxed with density functional theory in VASP, a plane-wave PAW code, using BEEF-vdW, a nonlocal van der Waals functional that was trained on molecules, solids and surfaces, with spin. DFT starts from a learned potential's guess (PET-MAD or PET-OMat) where that lies near the starting structure, and from the starting structure too where the guess goes far. A few collinear magnetic orders are tried wherever a moment survives, and the relaxation keeps the starting symmetry unless such an order lowers it. All this is at 0 K, for perfectly ordered crystals, without zero-point energy, spin–orbit coupling or a Hubbard U. VASP gives the energies, forces and stresses, and our own optimiser moves the atoms and the cell, with the stress corrected for the finite cutoff."}, "values": {"volume_Å3_per_atom": 11.34, "density_g_per_cm3": 7.06, "formation_energy_eV_per_atom": -0.337, "band_gap_eV": 0.0, "magnetic_order": "ferrimagnetic", "net_spin_moment_μB_per_formula_unit": 1.0, "largest_atomic_spin_moment_μB": 2.62}, "structure": {"cell": {"a": 5.662}, "sites": [["Mn", "4a", 0, 0, 0], ["Mn", "8c", 0.25, 0.25, 0.25], ["Si", "4b", 0.5, 0.5, 0.5]], "relaxed_in": "BEEF-vdW", "starting_structure": "a measured one from the Crystallography Open Database", "before_relaxation": {"space_group": "Fm-3m", "cell": {"a": 5.722}, "sites": [["Mn", "4a", 0, 0, 0], ["Mn", "8c", 0.25, 0.25, 0.25], ["Si", "4b", 0.5, 0.5, 0.5]]}}, "measured": ["Measured at an unlisted temperature: a = 5.722 Å (Acta Chemica Scandinavica, 1960; COD 9015794). The relaxed volume is 3.1% smaller."], "notes_on_the_results": {"notes": ["Relaxed Mn₃Si: space group Fm-3m, 4 atoms in the primitive cell, 11.34 Å³ per atom, 7.06 g/cm³", "Neighbours: Mn1 has 8 Mn at 2.45 Å and 6 Si at 2.83 Å. Mn2 has 4 Si at 2.45 Å and 10 Mn (4 at 2.45 and 6 at 2.83 Å). Si has 14 Mn (8 at 2.45 and 6 at 2.83 Å).", "Formation energy: −0.337 eV per atom, from α-Mn (space group I-43m, taken as ferrimagnetic, unlike the real metal) and Si (space group Fd-3m).", "Magnetism: ferrimagnetic, with a net moment of 1.00 μB per formula unit (μ₀M = 0.258 T). Spins are opposed in all of the Mn1–Mn2 pairs at 2.45 Å and in none of the Mn2–Mn2 pairs at 2.83 Å. The moments within atomic spheres, whose radii are about 0.4 of each atom's shortest bond and so grow with it, are Mn1 2.62, Mn2 −0.85, Si 0.04 μB.", "This is the lowest state found from 14 collinear starts. On the structure relaxed from parallel spins, rougher runs with fewer k-points give the states these energies in meV per Mn, by the share of Mn1–Mn1 pairs that are opposed: parallel on Mn1 with Mn2 opposed, 0; half at 4.00 Å and 2/3 at 5.66 Å, +12.5; half at 4.00 Å and all at 5.66 Å, +17.9; 2/3 at 4.00 Å and none at 5.66 Å, +31. With each relaxed and with the full k-points, the best other state of short period whose large spins aren't parallel lies 15.7 meV per Mn higher. An order that turns over less often, as with two layers up and two down, or unevenly, as with one spin in four, lies closer to parallel spins, at +9.0 meV per Mn with the full k-points, but isn't counted as the best other state. The list leaves out the state without moments, which lies at +209.", "Band gap (BEEF-vdW): none, so it is a metal. The density of states at the Fermi level, averaged over about 0.1 eV, is 0.54 per eV per atom. Its spin polarisation is 98%, in favour of the majority spin. It is on the verge of being a half-metal, and isn't counted as one: the minority spin has a gap of 0.63 eV, with the Fermi level within 0.05 eV of its lower edge."]}, "run_times": {"this_calculation": ["VASP, BEEF-vdW single point, 18 runs: from 25 s (4 atoms, 8×8×8 k-mesh, light settings) to 12 min (4 atoms, 432 k-points, spin-polarised, light settings) on 16 vCPUs, summing to 48 min.", "VASP, BEEF-vdW single point, 2 runs (16 atoms, spin-polarised): 7.3 min (128 k-points, light settings) and 23 min (864 k-points) on 32 vCPUs (AMD EPYC).", "The learned potential PET-OMat, finite-difference Hessian to precondition DFT's relaxation, 7 runs: from 10 s (8 atoms) to 12 s (4 atoms) on 4 vCPUs (AMD EPYC), summing to 75 s.", "VASP, BEEF-vdW relaxation, 6 runs (spin-polarised): from 4.1 min (4 atoms, 3,456 k-points, 3 steps) to 42 min (8 atoms, 196 k-points, 8 steps) on 16 vCPUs (AMD EPYC), summing to 80 min.", "VASP, BEEF-vdW relaxation (16 atoms, 108 k-points, spin-polarised, 4 steps): 15 min on 32 vCPUs (AMD EPYC).", "VASP, BEEF-vdW single point with band energies (4 atoms, 3,456 k-points, bands at 107 k-points, spin-polarised): 92 s on 16 vCPUs (Intel Xeon).", "Together these used 59 vCPU-hours."]}}